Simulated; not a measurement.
{"formula": "Zr6InSb2", "space_group": "P-62m", "property": "relaxed structure and formation energy", "method": {"name": "r²SCAN", "program": "dft", "known_error": "On compounds other than oxides and halides in our tests, it missed measured formation enthalpies by 0.06 eV per atom and volumes by 1.6% on average. Its competing phases and elements may have used any of our builds. Put on one zero, their energies agreed within 0.13 meV per atom in nine of ten, but about one magnetic run in fifty ended in another state."}, "notes": ["A learned potential took the relaxation's first steps, and DFT finished it. No distortion of lower symmetry was looked for, except any that an order of spins or orbitals brings, so the crystal may be unstable against one.", "The values with spin–orbit coupling rest on a further run, with no atom moved. All the others leave it out.", "The hull is built from a list of measured and predicted phases of these elements, in the same method. Most of those were relaxed by a learned potential and then loosely by DFT, which in a few left the potential's cell as it was.", "In our tests the cohesive energies of 22 transition metals missed by 0.4 eV per atom on average, and a compound carries its elements' errors in proportion.", "The states at the Fermi level are averaged over about 0.1 eV.", "A label such as Zr1 counts that element's sites, in the structure's order.", "The formation energy is relative to ω-Zr (lower in r²SCAN than its usual form), tetragonal In and rhombohedral Sb.", "Our list of phases has no other structure of this formula, so none was compared."], "values": {"formation_energy_eV_per_atom": -0.592, "energy_above_hull_meV_per_atom": 30, "cohesive_energy_eV_per_atom": 5.22, "band_gap_eV": 0.0, "states_at_fermi_level_per_eV_per_atom": 0.32, "unenhanced_sommerfeld_coefficient_mJ_per_K2_per_mol_of_atoms": 0.75, "density_g_per_cm3": 7.28, "volume_Å3_per_atom": 22.94, "magnetic_order": "none", "formation_energy_with_spin_orbit_eV_per_atom": -0.593, "band_gap_with_spin_orbit_eV": 0.0, "states_at_fermi_level_with_spin_orbit_per_eV_per_atom": 0.32, "dimensions_of_bonding": 3, "is_polar": false, "nearest_neighbours_Å": {"Zr–In": 2.81, "Zr–Sb": 2.92}, "neighbours": {"Zr1": "4 Sb at 3.07 Å, 1 In at 3.16 Å and 6 Zr (2 at 3.27 and 4 at 3.41 Å)", "Zr2": "2 In at 2.81 Å, 2 Sb at 2.92 Å and 8 Zr (2 at 3.27, 4 at 3.41 and 2 at 3.43 Å)", "In": "9 Zr (6 at 2.81 and 3 at 3.16 Å) [tricapped trigonal prism]", "Sb": "9 Zr (3 at 2.92 and 6 at 3.07 Å)"}, "shortest_distances_of_other_pairs_Å": {"In–In": 3.99, "Sb–Sb": 3.99}, "lowest_mixture_of_other_formulas": [{"formula": "Zr5InSb2", "space_group": "I4/mcm", "share_of_atoms": 0.667, "formation_energy_eV_per_atom": -0.691, "structure_is_by_analogy": true}, {"formula": "Zr3Sb", "space_group": "I-4", "share_of_atoms": 0.222, "formation_energy_eV_per_atom": -0.577, "structure_is_from": "the Materials Project"}, {"formula": "Zr3In", "space_group": "Pm-3m", "share_of_atoms": 0.111, "formation_energy_eV_per_atom": -0.298, "structure_is_from": "the Materials Project"}], "energy_above_that_mixture_meV_per_atom": 30}, "structure": {"cell": {"a": 7.734, "c": 3.986}, "sites": [["Zr", "3f", 0.4088, 0, 0], ["Zr", "3g", 0.7437, 0, 0.5], ["In", "1a", 0, 0, 0], ["Sb", "2d", "1/3", "2/3", 0.5]], "relaxed_in": "r²SCAN", "before_relaxation": {"source": "a calculated one from the Alexandria database", "space_group": "P-62m", "cell": {"a": 7.771, "c": 3.97}, "sites": [["Zr", "3f", 0.4085, 0, 0], ["Zr", "3g", 0.742, 0, 0.5], ["In", "1a", 0, 0, 0], ["Sb", "2d", "1/3", "2/3", 0.5]]}}, "notes_on_the_results": {"notes": ["No lower state came from starting with parallel spins."]}, "run_times": {"relaxation_and_ground_state": ["The learned potential PET-MAD, first guess at the structure, which DFT may not use (9 atoms): 10 s on 4 vCPUs (Intel Xeon).", "r²SCAN single point, 5 runs (9 atoms): from 10 s (225 k-points, light settings) to 21 s (637 k-points) on 4 vCPUs (AMD EPYC), summing to 83 s.", "r²SCAN relaxation (9 atoms, 250 k-points, 5 steps): 25 s on 4 vCPUs (AMD EPYC).", "r²SCAN single point with band energies (9 atoms, 250 k-points, bands at 128 k-points): 13 s on 16 vCPUs (AMD EPYC).", "r²SCAN single point with density of states (9 atoms, 128 k-points, 1,024-point k-mesh for the density of states): 18 s on 4 vCPUs (AMD EPYC).", "r²SCAN+SOC single point with density of states (9 atoms, 128 k-points, 1,024-point k-mesh for the density of states): 26 s on 16 vCPUs (AMD EPYC).", "Together these used 19 vCPU-minutes."]}}